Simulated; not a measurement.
{"formula": "TiCu5Ga2", "space_group": "P4/mmm", "property": "electric field gradients and quadrupole couplings", "method": {"name": "r²SCAN", "program": "dft", "known_error": "In our tests on 74 crystals, 83 quadrupole couplings of various elements lay typically 10% from the measured ones, and within 25% four times in five, though small ones can be far off."}, "notes": ["The gradients are for atoms at rest. Vzz is the tensor's principal value of largest size. A coupling is the size of eQVzz/h, for the isotope's tabulated quadrupole moment Q (Stone, IAEA, INDC(NDS)-0833, 2021). A site's number counts its element's sites in the structure's order."], "caution": "Some of these results are doubtful; see the notes after them.", "structure": {"cell": {"a": 4.202, "c": 5.798}, "sites": [["Ti", "1a", 0, 0, 0], ["Cu", "1d", 0.5, 0.5, 0.5], ["Cu", "4i", 0, 0.5, 0.258], ["Ga", "1b", 0, 0, 0.5], ["Ga", "1c", 0.5, 0.5, 0]], "relaxed_in": "r²SCAN", "starting_structure": "a calculated one from the Open Quantum Materials Database"}, "values": {"sites": {"Ti": {"Vzz_1e21_V_per_m2": -1.86, "asymmetry": 0.0, "isotope": "49Ti", "quadrupole_coupling_size_MHz": 11.1, "highest_NQR_line_MHz": 2.38}, "Cu1": {"Vzz_1e21_V_per_m2": 0.71, "asymmetry": 0.0, "Vzz_axis": "along c", "isotope": "63Cu", "quadrupole_coupling_size_MHz": 3.77, "highest_NQR_line_MHz": 1.89}, "Cu2": {"Vzz_1e21_V_per_m2": -0.26, "asymmetry": 0.92, "Vzz_axis": "at right angles to c", "isotope": "63Cu", "quadrupole_coupling_size_MHz": 1.38, "highest_NQR_line_MHz": 0.784}, "Ga1": {"Vzz_1e21_V_per_m2": -8.02, "asymmetry": 0.0, "isotope": "69Ga", "quadrupole_coupling_size_MHz": 33.2, "highest_NQR_line_MHz": 16.6}, "Ga2": {"Vzz_1e21_V_per_m2": 5.36, "asymmetry": 0.0, "isotope": "69Ga", "quadrupole_coupling_size_MHz": 22.2, "highest_NQR_line_MHz": 11.1}}}, "ground_state": {"method": "r²SCAN", "program": "dft", "energy_above_hull_meV_per_atom": 54, "magnetic_order": "none"}, "notes_on_the_results": {"notes": ["At Cu2, a coarser mesh of k-points changes the gradient by 17%.", "By Löwdin's projections, Cu1's d orbitals hold 9.79 electrons, and dxy + dx²−y² − (dxz + dyz)/2 − dz² is 0.00, with z along the axis of Vzz; Cu2's d orbitals hold 9.71 electrons, and dxy + dx²−y² − (dxz + dyz)/2 − dz² is −0.02, with z along the axis of Vzz. These counts move charge from anions to cations, so they compare only between sites with like neighbours, and to about 0.03 electron. A positive imbalance makes Vzz more positive, but uneven p orbitals, which aren't counted, often outweigh it.", "At Ti, Ga1 and Ga2, a coarser mesh of k-points may change the gradient by up to a quarter, or by 0.04 × 10²¹ V/m² where it is small.", "Where the asymmetry is near 1, Vzz's sign and axis say little."]}, "run_times": {"this_property": ["r²SCAN single point with electric field gradients (8 atoms, 3,872 k-points): 18 s on 16 vCPUs (Intel Xeon).", "r²SCAN single point with electric field gradients (8 atoms, 1,792 k-points): 55 s on 4 vCPUs (Intel Xeon).", "r²SCAN single point (8 atoms, 864 k-points): 42 s on 4 vCPUs (Intel Xeon).", "Together these used 11 vCPU-minutes."]}}